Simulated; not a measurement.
{"formula": "BaSrMgSi2O7", "space_group": "P2_1", "property": "Pockels effect", "method": {"name": "r²SCAN perturbation theory for χ⁽²⁾, the Raman tensors, the Born charges and the vibrations at Γ, in a clamped cell at 0 K and at low optical frequency", "program": "The DFT code, with our own scripts for combining those by Veithen, Gonze and Ghosez's formula", "known_error": "In our tests on ten bulk crystals with gaps over 1.5 eV in r²SCAN, a main entry was typically 16% from the measured one and 0.6 to 1.3 times it, but three or four times off against films of AlN and GaN, and other entries were rougher."}, "notes": ["r is in Voigt's notation, with x, y and z along a, b and c. Symmetry gives the entries that aren't listed, and all change sign in the inverted crystal.", "Each largest value is over all polarisations of the light and directions of the field. The field's sense, which isn't given, is the one that makes r positive, and its parts' signs follow that.", "A field E changes the refractive index n by −n³rE/2.", "The electrons' and the ions' parts are given for the six largest entries only.", "The remaining notes are on the crystal's structure and ground state.", "The gap in r²SCAN is typically 20 to 30% too narrow, by our tests."], "values": {"largest_r_pm_per_V": 0.64, "largest_n3r_pm_per_V": 2.95, "largest_n3r_over_the_permittivity_along_the_field_pm_per_V": 0.36, "of_the_largest_r": {"light_polarised": "at θ = 47° from z and φ = 124° from x", "field": "at θ = 29° from z and φ = 115° from x", "electrons_part_pm_per_V": 0.12, "ions_part_pm_per_V": 0.52, "clamped_permittivity_along_the_field": 8.14, "vibrations_that_give_most": [{"frequency_cm-1": 134, "part_pm_per_V": 0.19, "kinetic_energy": "43% on O, 19% on Sr, 16% on Ba and 13% on Si"}]}, "r_pm_per_V": {"r43": -0.5, "r32": -0.34, "r63": 0.3, "r52": 0.28, "r41": 0.17, "r22": 0.12, "r12": -0.1, "r61": 0.02}, "electrons_parts_pm_per_V": {"r43": -0.12, "r32": -0.12, "r63": 0.05, "r52": 0.05, "r41": 0.05, "r22": 0.14}, "ions_parts_pm_per_V": {"r43": -0.38, "r32": -0.22, "r63": 0.25, "r52": 0.24, "r41": 0.12, "r22": -0.01}, "refractive_indices_for_light_polarised": {"along b": 1.657, "at θ = 2° from z and φ = 0° from x": 1.659, "at θ = 88° from z and φ = 180° from x": 1.679}}, "structure": {"cell": {"a": 5.275, "b": 8.122, "c": 8.126, "beta": 90.91}, "sites": [["Ba", "2a", 0.0131, 0, 0.0881], ["Sr", "2a", 0.0042, 0.6662, 0.4162], ["Mg", "2a", 0.4979, 0.8335, 0.747], ["Si", "2a", 0.4446, 0.4708, 0.6016], ["Si", "2a", 0.4562, 0.1952, 0.8767], ["O", "2a", 0.2397, 0.6911, 0.1273], ["O", "2a", 0.2513, 0.9727, 0.4045], ["O", "2a", 0.2953, 0.4111, 0.4347], ["O", "2a", 0.3109, 0.0274, 0.8189], ["O", "2a", 0.3122, 0.642, 0.6613], ["O", "2a", 0.3357, 0.2551, 0.0503], ["O", "2a", 0.3492, 0.3333, 0.7404]], "relaxed_in": "r²SCAN", "starting_structure": "a calculated one from the Materials Project"}, "ground_state": {"method": "r²SCAN", "program": "dft", "energy_above_hull_meV_per_atom": 1, "magnetic_order": "none"}, "notes_on_the_results": {"notes": ["The electrons' response keeps r²SCAN's own gap, which is about 5.3 eV on its k-mesh, though a mesh can miss the band edges. The cell is clamped, as above its acoustic resonances, so the part that a piezoelectric strain adds is left out.", "The product n³r is largest for about the same light and field as r.", "The ratio of n³r to the clamped permittivity along the field is largest for about the same light and field as r."]}, "run_times": {"this_property": ["r²SCAN DFPT Raman tensors and χ⁽²⁾ with their ground state (24 atoms, 12 k-points, 36-point k-mesh for the density and further k-points of its own for the field's response): 92 s on 16 vCPUs (AMD EPYC).", "r²SCAN DFPT Γ-point phonons, permittivity and Born charges with their ground state (24 atoms, 24 k-points, further k-points of its own for the field's response): 59 s on 16 vCPUs (AMD EPYC).", "Together these used 40 vCPU-minutes."]}}